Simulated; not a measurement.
{"title": "PCl₃(g) → PCl₂* + Cl*, at whichever two nearby dimer atoms give the lowest path (bare Si and bare Si) on Si(001)-2×1", "sort": "dissociative adsorption", "process": "epitaxy on Si from the vapour, or its doping, pretreatment or contamination", "equation": "PCl₃(g) → PCl₂* + Cl*", "surface": "Si(001)-2×1: rows of dimers, eight to a cell. It is clean. The site is whichever two nearby dimer atoms give the lowest path (Si and Si), which are bare. In the equation, * marks a group on the surface.", "molecules": ["phosphorus trichloride"], "series": [{"series": "dissociative adsorption, as the reaction changes (crystal: Si; face: (001)-2×1; cover of the other sites: none; at whichever two nearby dimer atoms give the lowest path (bare Si and bare Si))", "what_changes": "the reaction", "here": "PCl₃(g) → PCl₂* + Cl*"}, {"series": "dissociative adsorption, as the crystal changes (reaction: PCl₃(g) → PCl₂* + Cl*; face: (001)-2×1; cover of the other sites: none; site: whichever two nearby dimer atoms give the lowest path)", "what_changes": "the crystal", "here": "Si, at whichever two nearby dimer atoms give the lowest path (bare Si and bare Si)"}], "method": {"slab": "The slab has 7 atomic layers, and was built at the bulk's r²SCAN+rVV10 lattice constants. Its lowest two layers are held, as is the underside's ending of H. The top's reconstruction and cover were chosen, and weren't tested against others. For this record DFT relaxed all but the 64 held atoms of the slab's 144 (Si₁₁₂H₃₂), in a periodic cell of 15.37 by 15.37 Å at 90° (2.36 nm²) that is 27.5 Å high.", "dft": "Plane-wave PAW DFT in our DFT code, with a cutoff of 510 eV (around which the plane waves fade out), the single k-point (0.25, 0.25), Gaussian smearing of 0.02 eV and a dipole correction. Each gas is one molecule in a box, at the same cutoff. Structures were converged on r²SCAN+rVV10's own forces, to 0.03 eV/Å unless a doubt says otherwise, by our optimiser, in which a learned potential only chooses the next point. Each energy is then a single point with a search for lower electronic states, magnetic ones included. The values in HSE06-D3(BJ), rev-vdW-DF2 and RPBE are such single points on r²SCAN+rVV10's structures, and not those methods' own minima or saddles. RPBE has no dispersion term, so can put a state that dispersion binds, as it does a large adsorbed molecule, far too high.", "search": "Paths were searched with the potential PET-MAD (PET-MAD-S 1.6, learned from r²SCAN without spin), with D3(BJ) added. From 10 choices of reacting atoms it relaxed 112 poses with the bonds half made, tried to climb from 17 of them to saddles, and drove the bonds from 26 other starts, and found 9 paths, repeats included. The choices were of these sorts: the two halves go to the two atoms of one dimer; the two halves go to neighbouring atoms of two dimers in one row; the two halves go to facing atoms of two dimer rows; the two halves go to opposite ends of two neighbouring dimers. 2 of the lowest paths were then tried in DFT. The record gives one that runs downhill from the gas if there is one, and otherwise the lowest, preferring those without side reactions. Each saddle has a negative curvature in DFT, and was followed down on both sides. A lower path, or another reaction altogether, may exist. Any barrier between the gas and the path's start wasn't searched for in DFT.", "zero_point_terms": "They are harmonic, from the vibrations of 12 atoms at and around the reacting bonds, with all the others held. Each is for r²SCAN+rVV10's own states, and needn't suit a method whose value is between others.", "warnings": "The optimiser's points go through the program's interface for dynamics, which can warn of a trajectory's energy whenever the search jumps to an unrelated structure. A real change of electronic state at a given structure shows against its single point, and is then listed as a doubt."}, "known_errors": ["This sort of step missed our check against measurements. Against 3 measured activation energies of hydrides' and HCl's sticking on Si(001) and Ge(001), with zero-point terms added and the lowest of our mechanisms for each, r²SCAN+rVV10 was off by 0.33 eV on average (98% of their mean size), and too low in each. On the same structures the error was 0.26 eV (77%) in HSE06-D3(BJ), 0.21 eV (62%) in rev-vdW-DF2, 0.19 eV (57%) in RPBE. An apparent activation energy of sticking is only a rough measure of the saddle's energy from the gas.", "In 94 random steps of this kind, a second search with two to four times the tries found a path more than 0.1 eV lower, or one with no barrier, in 6, where barriers averaged 1.0 eV. Six slower ones hadn't ended, and neither search can find a mechanism that wasn't among its routes.", "On our structures, mostly of non-metals, VASP's single points repeated 133 of r²SCAN+rVV10's barriers to 0.008 eV on average (1% of their mean size), and 159 reaction energies to 0.012 eV (1%). A finer k-mesh moved such values by under 0.01 eV on average (under 1%), and by 0.17 eV at most.", "Energies are electronic ones, extrapolated to no smearing, with no zero-point, thermal or entropy terms and no spin–orbit coupling. They hold for this slab and coverage, and the slab's size wasn't varied for this case."], "doubts": ["Some of these results are doubtful; see the notes after them."], "reacting_bonds": {"site_and_mechanism": "the two halves go to opposite ends of two neighbouring dimers", "bonds_to_form": ["P145–Si12", "Cl146–Si15"], "bonds_to_break": ["P145–Cl146"]}, "outcome": "One saddle was found on the path.", "values": [{"quantity": "barrier", "definition": "The energy of the saddle less that of the adsorbed complex. The path itself starts 0.29 eV above the latter, and no barrier between those two was calculated.", "eV": {"r²SCAN+rVV10": 0.4, "HSE06-D3(BJ)": 0.55, "rev-vdW-DF2": 0.26, "RPBE": 0.32}, "agreement": "The slab's 3 methods with dispersion span 0.29 eV, or 72% of r²SCAN+rVV10's value.", "zero_point_term_to_add_eV": {"r²SCAN+rVV10": -0.02}}, {"quantity": "saddle's energy from the gas", "definition": "The energy of the saddle less that of the reactants apart. It's negative where the saddle lies below the gas's level.", "eV": {"r²SCAN+rVV10": -0.59, "HSE06-D3(BJ)": -0.63, "rev-vdW-DF2": -0.56, "RPBE": 0.34}, "agreement": "The slab's 3 methods with dispersion agree on the sign, and span 0.07 eV, or 12% of r²SCAN+rVV10's value. RPBE, without dispersion, has the opposite sign to r²SCAN+rVV10.", "zero_point_term_to_add_eV": {"r²SCAN+rVV10": 0.02}}, {"quantity": "reverse barrier", "definition": "The energy of the saddle less that of the path's end.", "eV": {"r²SCAN+rVV10": 2.35, "HSE06-D3(BJ)": 2.41, "rev-vdW-DF2": 2.1, "RPBE": 2.14}, "agreement": "The slab's 3 methods with dispersion span 0.31 eV, or 13% of r²SCAN+rVV10's value.", "zero_point_term_to_add_eV": {"r²SCAN+rVV10": -0.03}}, {"quantity": "adsorption energy", "definition": "The energy of the adsorbed complex less that of the reactants apart. It's negative where the gas binds, before it reacts. Only places near the reacting sites were searched.", "eV": {"r²SCAN+rVV10": -0.99, "HSE06-D3(BJ)": -1.19, "rev-vdW-DF2": -0.82, "RPBE": 0.02}, "agreement": "The slab's 3 methods with dispersion agree on the sign, and span 0.37 eV, or 37% of r²SCAN+rVV10's value.", "zero_point_term_to_add_eV": {"r²SCAN+rVV10": 0.04}}, {"quantity": "reaction energy", "definition": "The energy of the path's end less that of the reactants apart. It's negative where the step releases energy. The product is the minimum in which this path ends, and may not be the lowest.", "eV": {"r²SCAN+rVV10": -2.94, "HSE06-D3(BJ)": -3.05, "rev-vdW-DF2": -2.66, "RPBE": -1.8}, "agreement": "The slab's 3 methods with dispersion agree on the sign, and span 0.39 eV, or 13% of r²SCAN+rVV10's value. RPBE, without dispersion, has the same sign as r²SCAN+rVV10.", "zero_point_term_to_add_eV": {"r²SCAN+rVV10": 0.05}}, {"quantity": "reaction energy to the lowest product found", "definition": "The same equation's energy, to the lowest product of a separate search over sites and conformers, which a learned potential proposed and DFT relaxed. No path to that product was calculated. This case's series take this value. Its route or site, before it relaxed: the two halves go to the two atoms of one dimer. In it Si11 is bonded to Cl146, Si23, Si27 and Si12; Si12 is bonded to P145, Si24, Si28 and Si11; P145 is bonded to Cl147, Cl148 and Si12; Cl146 is bonded to Si11.", "eV": {"r²SCAN+rVV10": -3.13, "HSE06-D3(BJ)": -3.31, "rev-vdW-DF2": -2.88, "RPBE": -2.02}, "agreement": "The slab's 3 methods with dispersion agree on the sign, and span 0.43 eV, or 14% of r²SCAN+rVV10's value. RPBE, without dispersion, has the same sign as r²SCAN+rVV10."}], "rate_constants": {"about": "log₁₀ of rates in s⁻¹ over one saddle at one site, by harmonic transition-state theory. Each takes its method's energies, and r²SCAN+rVV10's quantum vibrations of the atoms that the zero-point terms cover, with those under 50 cm⁻¹ raised to that. The spread is that of the methods with dispersion. It isn't the whole error, since tunnelling, other paths, anharmonic motion and the other atoms' entropy are left out. None is given where a barrier is too low for the theory, or from a molecule that the method binds by under 3kT. They haven't been checked against measurements, and aren't rates of growth or etching.", "tables": [{"of": "From the gas over the saddle. It's for a free site and an ideal gas at 1 Torr, and holds while adsorbed molecules mostly desorb again. None is given where they would mostly fill the site.", "rates": [{"celsius": 400, "log10_per_second": {"r²SCAN+rVV10": 4.5, "HSE06-D3(BJ)": null, "rev-vdW-DF2": 4.3, "RPBE": -2.5}}, {"celsius": 600, "log10_per_second": {"r²SCAN+rVV10": 3.7, "HSE06-D3(BJ)": 3.9, "rev-vdW-DF2": 3.5, "RPBE": -1.7}, "spread_in_decades": 0.4}, {"celsius": 800, "log10_per_second": {"r²SCAN+rVV10": 3.2, "HSE06-D3(BJ)": 3.4, "rev-vdW-DF2": 3.1, "RPBE": -1.1}, "spread_in_decades": 0.3}, {"celsius": 1000, "log10_per_second": {"r²SCAN+rVV10": 2.9, "HSE06-D3(BJ)": 3.1, "rev-vdW-DF2": 2.8, "RPBE": -0.7}, "spread_in_decades": 0.3}]}, {"of": "From the adsorbed complex over the saddle. The molecule can desorb instead, so this doesn't rank gases by how readily they react.", "rates": [{"celsius": 400, "log10_per_second": {"r²SCAN+rVV10": 9.7, "HSE06-D3(BJ)": 8.5, "rev-vdW-DF2": 10.7, "RPBE": null}, "spread_in_decades": 2.2}, {"celsius": 600, "log10_per_second": {"r²SCAN+rVV10": 10.3, "HSE06-D3(BJ)": 9.5, "rev-vdW-DF2": 11.2, "RPBE": null}, "spread_in_decades": 1.7}, {"celsius": 800, "log10_per_second": {"r²SCAN+rVV10": 10.8, "HSE06-D3(BJ)": 10.1, "rev-vdW-DF2": 11.4, "RPBE": null}, "spread_in_decades": 1.3}, {"celsius": 1000, "log10_per_second": {"r²SCAN+rVV10": 11.1, "HSE06-D3(BJ)": 10.5, "rev-vdW-DF2": 11.6, "RPBE": null}, "spread_in_decades": 1.1}]}, {"of": "Backwards from the path's end over the saddle.", "rates": [{"celsius": 400, "log10_per_second": {"r²SCAN+rVV10": -4.9, "HSE06-D3(BJ)": -5.4, "rev-vdW-DF2": -3.0, "RPBE": -3.4}, "spread_in_decades": 2.4}, {"celsius": 600, "log10_per_second": {"r²SCAN+rVV10": -0.9, "HSE06-D3(BJ)": -1.3, "rev-vdW-DF2": 0.5, "RPBE": 0.3}, "spread_in_decades": 1.8}, {"celsius": 800, "log10_per_second": {"r²SCAN+rVV10": 1.6, "HSE06-D3(BJ)": 1.3, "rev-vdW-DF2": 2.8, "RPBE": 2.6}, "spread_in_decades": 1.5}, {"celsius": 1000, "log10_per_second": {"r²SCAN+rVV10": 3.4, "HSE06-D3(BJ)": 3.1, "rev-vdW-DF2": 4.3, "RPBE": 4.2}, "spread_in_decades": 1.2}]}]}, "notes": ["In the potential, 8 of the 9 paths that were found reached the product with no saddle.", "HSE06-D3(BJ)'s values are less sure, since the program warned of the surface before the step, the saddle, the path's end and the adsorbed complex (dispersion reference change)."], "states": {"about": "All of these are r²SCAN+rVV10's, unless a key names another method. An atom's number is its place in the cell, and a bonded neighbour is any atom within about 1.3 times the sum of the covalent radii, which at a saddle can be a mere contact. Energies count from the surface before the step, with any arriving gas far away. An imaginary wavenumber is from DFT's curvature along a direction that the optimiser's model gave, so its size is a lower limit. Bader's charges are left out where their basins were doubtful, and on a slab with covalent bonds between like atoms, where their signs can mislead. Löwdin's are on another scale, and are too positive by the electrons that their orbitals miss, as their mean shows. A slab's gap and edges are those of the whole thin slab at its k-points, surface states and underside included, so they aren't the material's own. Those points omit Γ, so they can overstate even the slab's gap, and serve only to compare states. Where a molecule has no bound empty level, its LUMO is a state of its box. The dipole is the whole cell's, and is positive where its positive end is on top.", "in_order": [{"state": "the surface before the step", "is": "a minimum", "bonded_neighbours_Å": {"Si12": "Si24 2.33, Si28 2.33, Si11 2.34", "Si15": "Si27 2.33, Si31 2.33, Si16 2.34"}, "loewdin_charges_e": {"Si12": 0.24, "Si15": 0.24, "mean of all atoms": 0.04}, "gap_eV": {"r²SCAN+rVV10": 0.58, "HSE06-D3(BJ)": 0.96}, "band_edges_from_the_vacuum_eV": {"r²SCAN+rVV10": {"highest_filled": -5.34, "lowest_empty": -4.76}, "HSE06-D3(BJ)": {"highest_filled": -5.51, "lowest_empty": -4.55}}, "dipole_e_Å": -0.33}, {"state": "the arriving gas", "is": "a molecule of PCl₃", "lengths_Å": {"P145–Cl146": 2.06}, "bonded_neighbours_Å": {"P145": "Cl146 2.06, Cl147 2.06, Cl148 2.06", "Cl146": "P145 2.06"}, "loewdin_charges_e": {"P145": 0.76, "Cl146": -0.16, "mean of all atoms": 0.07}, "homo_lumo_gap_eV": {"r²SCAN+rVV10": 5.21, "HSE06-D3(BJ)": 6.04}}, {"state": "the adsorbed complex", "is": "a minimum off the path, the lowest that was found with the gas whole, which may lie at another site", "energy_eV": -0.99, "lengths_Å": {"P145–Cl146": 2.01, "P145–Si15": 2.36, "P145–Si31": 3.66}, "bonded_neighbours_Å": {"Si15": "P145 2.36, Si31 2.37, Si27 2.37, Si16 2.43", "Si31": "Si47 2.35, Si15 2.37, Si3 2.38, Si46 2.39", "P145": "Cl148 2.01, Cl146 2.01, Cl147 2.01, Si15 2.36", "Cl146": "P145 2.01"}, "loewdin_charges_e": {"Si15": 0.08, "Si31": 0.05, "P145": 0.98, "Cl146": -0.07, "mean of all atoms": 0.04}, "gap_eV": {"r²SCAN+rVV10": 0.59, "HSE06-D3(BJ)": 0.97}, "dipole_e_Å": 0.1, "other_bonds_since_the_reactants": "Si15–P145 formed"}, {"state": "the path's start", "is": "a minimum", "energy_eV": -0.7, "lengths_Å": {"P145–Si12": 2.53, "Cl146–Si15": 4.45, "P145–Cl146": 2.07}, "other_bonds_since_the_reactants": "Si16–P145 formed"}, {"state": "the saddle", "is": "a saddle", "energy_eV": -0.59, "lengths_Å": {"P145–Si12": 2.45, "Cl146–Si15": 3.63, "P145–Cl146": 2.15}, "angles_deg": {"Cl146–P145–Si12": 117, "P145–Cl146–Si15": 81}, "imaginary_wavenumber_per_cm": 61, "bonded_neighbours_Å": {"Si12": "Si28 2.33, Si24 2.42, Si11 2.43, P145 2.45", "Si15": "Si27 2.30, Si31 2.31, Si16 2.36", "P145": "Cl148 2.14, Cl146 2.15, Cl147 2.16, Si12 2.45, Si16 2.49", "Cl146": "P145 2.15"}, "loewdin_charges_e": {"Si12": 0.13, "Si15": 0.23, "P145": 0.76, "Cl146": -0.22, "mean of all atoms": 0.04}, "gap_eV": {"r²SCAN+rVV10": 0.54, "HSE06-D3(BJ)": 0.89}, "dipole_e_Å": -0.64, "other_bonds_since_the_reactants": "Si16–P145 formed"}, {"state": "the path's end", "is": "a minimum", "energy_eV": -2.94, "lengths_Å": {"P145–Si12": 2.42, "Cl146–Si15": 2.08, "P145–Cl146": 4.08}, "bonded_neighbours_Å": {"Si12": "Si28 2.36, Si11 2.41, Si24 2.43, P145 2.42", "Si15": "Cl146 2.08, Si27 2.35, Si31 2.35, Si16 2.41", "P145": "Cl147 2.05, Cl148 2.05, Si16 2.37, Si12 2.42", "Cl146": "Si15 2.08"}, "loewdin_charges_e": {"Si12": 0.14, "Si15": 0.37, "P145": 0.65, "Cl146": -0.23, "mean of all atoms": 0.04}, "gap_eV": {"r²SCAN+rVV10": 0.61, "HSE06-D3(BJ)": 0.99}, "dipole_e_Å": -0.32, "other_bonds_since_the_reactants": "Si16–P145 formed"}]}, "structures": {"about": "Positions in Å of the reacting groups and the atoms that hold them, with the vacuum along +z. The slab is periodic in its plane, so two bonded atoms may be printed a cell apart. The minima and saddles are r²SCAN+rVV10's.", "the path's start": "Si11 8.27 7.74 15.31; Si12 10.64 7.83 14.80; Si15 8.55 11.49 14.50; Si16 10.84 11.33 15.06; Si24 11.42 5.76 13.90; Si27 7.74 9.47 13.75; Si28 11.42 9.65 13.54; Si31 7.77 13.56 13.82; P145 11.27 9.33 16.74; Cl146 10.31 10.16 18.37; Cl147 13.26 9.87 16.84; Cl148 11.60 7.41 17.76", "the saddle": "Si11 8.27 7.74 15.29; Si12 10.66 7.89 14.86; Si15 8.50 11.48 14.53; Si16 10.83 11.31 14.93; Si24 11.43 5.79 13.94; Si27 7.73 9.46 13.75; Si28 11.42 9.60 13.47; Si31 7.76 13.56 13.82; P145 11.18 9.52 16.62; Cl146 9.52 10.25 17.79; Cl147 13.25 10.15 16.60; Cl148 11.63 8.12 18.17", "the path's end": "Si11 8.21 7.77 15.30; Si12 10.57 7.85 14.83; Si15 8.28 11.48 14.89; Si16 10.68 11.34 14.85; Si24 11.42 5.77 13.93; Si27 7.75 9.51 13.74; Si28 11.37 9.59 13.46; Si31 7.80 13.51 13.81; P145 11.21 9.61 16.37; Cl146 7.61 11.46 16.86; Cl147 13.25 9.63 16.57; Cl148 10.58 9.64 18.32"}, "notes_on_the_results": {"doubts": ["The program warned of the lowest product in HSE06-D3(BJ) (dispersion reference change)."]}, "run_times": ["relaxations with the learned potential PET-MAD and D3(BJ) (144 atoms): 34 s on 8 vCPUs (AMD EPYC).", "r²SCAN+rVV10 relaxation in our DFT code, with the learned potential PET-MAD choosing the steps, 11 runs (144 to 148 atoms): 44 to 628 s each on 16 vCPUs (AMD EPYC, Intel Xeon).", "r²SCAN+rVV10 single point in our DFT code, with a search for lower electronic states, 14 runs (144 to 148 atoms): 110 to 463 s each on 16 vCPUs (AMD EPYC, Intel Xeon).", "search for the step's paths with the learned potential PET-MAD and D3(BJ) (148 atoms): 5,538 s on 16 vCPUs (Intel Xeon).", "r²SCAN+rVV10 relaxation of a molecule in our DFT code, with the learned potential PET-MAD choosing the steps (4 atoms): 27 s on 8 vCPUs (AMD EPYC).", "r²SCAN+rVV10 single point of a molecule in our DFT code, with a search for lower electronic states (4 atoms): 20 s on 8 vCPUs (AMD EPYC).", "r²SCAN+rVV10 search for saddles and their ends in our DFT code, with the learned potential PET-MAD choosing the steps (148 atoms): 2,575 s on 16 vCPUs (Intel Xeon).", "rev-vdW-DF2 single point of a molecule in our DFT code, with a search for lower electronic states (4 atoms): 22 s on 8 vCPUs (AMD EPYC).", "RPBE single point of a molecule in our DFT code, with a search for lower electronic states (4 atoms): 11 s on 8 vCPUs (AMD EPYC).", "HSE06-D3(BJ) single point of a molecule in our DFT code, with a search for lower electronic states (4 atoms): 25 s on 8 vCPUs (AMD EPYC).", "rev-vdW-DF2 single point in our DFT code, with a search for lower electronic states, 2 runs (144 to 148 atoms): 59 to 110 s each on 16 vCPUs (AMD EPYC, Intel Xeon).", "RPBE single point in our DFT code, with a search for lower electronic states, 2 runs (144 to 148 atoms): 51 to 146 s each on 16 vCPUs (AMD EPYC, Intel Xeon).", "HSE06-D3(BJ) single point in our DFT code, with a search for lower electronic states (144 atoms): 22 s on one H200.", "rev-vdW-DF2 single points on 3 structures in our DFT code, with a search for lower electronic states (148 atoms): 380 s on 16 vCPUs (Intel Xeon).", "RPBE single points on 3 structures in our DFT code, with a search for lower electronic states (148 atoms): 321 s on 16 vCPUs (Intel Xeon).", "HSE06-D3(BJ) single points on 3 structures in our DFT code, with a search for lower electronic states (148 atoms): 2,732 s on 16 vCPUs (Intel Xeon).", "r²SCAN+rVV10 force constants by finite differences in our DFT code, 4 runs (144 to 148 atoms): 826 to 1,970 s each on 16 vCPUs (AMD EPYC, Intel Xeon).", "r²SCAN+rVV10 force constants by finite differences in our DFT code (4 atoms): 93 s on 8 vCPUs (AMD EPYC).", "search for the lowest product with the learned potential PET-MAD and D3(BJ) (148 atoms): 503 s on 16 vCPUs (AMD EPYC).", "HSE06-D3(BJ) single point in our DFT code, with a search for lower electronic states (148 atoms): 31 s on one H100."]}